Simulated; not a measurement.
{"formula": "Rb4CuPu3O12", "space_group": "P1", "property": "electric field gradients and quadrupole couplings", "method": {"name": "r²SCAN+U (U = 1 eV on Pu)", "program": "dft", "known_error": "In our tests on 74 crystals, none a known magnet or with a U, 83 quadrupole couplings lay typically 10% from the measured ones, but small ones can be far off, and in four salts with nearly degenerate d orbitals Fe's Mössbauer splittings were mostly 1.6 to 3 times too large."}, "notes": ["The gradients are for atoms at rest. Vzz is the tensor's principal value of largest size. A coupling is the size of eQVzz/h, for the isotope's tabulated quadrupole moment Q (Stone, IAEA, INDC(NDS)-0833, 2021). A site's number counts its element's sites in the structure's order.", "Spin–orbit coupling is left out, which can move the gradients at and beside Pu. In our tests it moved some heavy elements' by next to nothing, and Bi's in Bi₂Se₃ by over half.", "The gradients are those of the magnetic state, whose order, uneven filling of the orbitals or slight distortion can give a site a gradient or an asymmetry that the structure's symmetry forbids. Where it makes a site's atoms differ, the largest is given. An NQR line leaves out the hyperfine field of that order, which would split it.", "The remaining notes are on the crystal's structure and ground state.", "With spin–orbit coupling a gap in r²SCAN+U is usually too narrow, so it needn't be nearer the real one than the gap without.", "r²SCAN+U can choose the wrong magnetic order, or give one to a crystal that really has none.", "With a U, an order of the f orbitals can distort a crystal far more than it really does."], "caution": "The crystal's structure or ground state is in some doubt; see the notes after the results.", "values": {"sites": {"Rb1": {"Vzz_1e21_V_per_m2": 2.27, "asymmetry": 0.35, "isotope": "87Rb", "quadrupole_coupling_size_MHz": 7.33, "highest_NQR_line_MHz": 3.74}, "Rb2": {"Vzz_1e21_V_per_m2": 3.57, "asymmetry": 0.24, "isotope": "87Rb", "quadrupole_coupling_size_MHz": 11.5, "highest_NQR_line_MHz": 5.82}, "Rb3": {"Vzz_1e21_V_per_m2": 3.53, "asymmetry": 0.16, "isotope": "87Rb", "quadrupole_coupling_size_MHz": 11.4, "highest_NQR_line_MHz": 5.72}, "Rb4": {"Vzz_1e21_V_per_m2": 2.65, "asymmetry": 0.42, "isotope": "87Rb", "quadrupole_coupling_size_MHz": 8.55, "highest_NQR_line_MHz": 4.4}, "Cu": {"Vzz_1e21_V_per_m2": -9.35, "asymmetry": 0.03, "Vzz_axis": "towards a neighbouring O", "isotope": "63Cu", "quadrupole_coupling_size_MHz": 49.8, "highest_NQR_line_MHz": 24.9}, "Pu1": {"Vzz_1e21_V_per_m2": null}, "Pu2": {"Vzz_1e21_V_per_m2": null}, "Pu3": {"Vzz_1e21_V_per_m2": null}, "O1": {"Vzz_1e21_V_per_m2": 6.29, "asymmetry": 0.3, "isotope": "17O", "quadrupole_coupling_size_MHz": 3.9, "highest_NQR_line_MHz": 1.15}, "O2": {"Vzz_1e21_V_per_m2": 5.7, "asymmetry": 0.3, "isotope": "17O", "quadrupole_coupling_size_MHz": 3.53, "highest_NQR_line_MHz": 1.04}, "O3": {"Vzz_1e21_V_per_m2": 5.74, "asymmetry": 0.08, "isotope": "17O", "quadrupole_coupling_size_MHz": 3.55, "highest_NQR_line_MHz": 1.06}, "O4": {"Vzz_1e21_V_per_m2": 4.81, "asymmetry": 0.06, "isotope": "17O", "quadrupole_coupling_size_MHz": 2.98, "highest_NQR_line_MHz": 0.893}, "O5": {"Vzz_1e21_V_per_m2": 5.12, "asymmetry": 0.33, "isotope": "17O", "quadrupole_coupling_size_MHz": 3.17, "highest_NQR_line_MHz": 0.932}, "O6": {"Vzz_1e21_V_per_m2": 4.63, "asymmetry": 0.11, "isotope": "17O", "quadrupole_coupling_size_MHz": 2.87, "highest_NQR_line_MHz": 0.858}, "O7": {"Vzz_1e21_V_per_m2": 4.64, "asymmetry": 0.32, "isotope": "17O", "quadrupole_coupling_size_MHz": 2.87, "highest_NQR_line_MHz": 0.845}, "O8": {"Vzz_1e21_V_per_m2": 4.78, "asymmetry": 0.07, "isotope": "17O", "quadrupole_coupling_size_MHz": 2.96, "highest_NQR_line_MHz": 0.887}, "O9": {"Vzz_1e21_V_per_m2": 5.6, "asymmetry": 0.04, "isotope": "17O", "quadrupole_coupling_size_MHz": 3.47, "highest_NQR_line_MHz": 1.04}, "O10": {"Vzz_1e21_V_per_m2": 5.52, "asymmetry": 0.22, "isotope": "17O", "quadrupole_coupling_size_MHz": 3.42, "highest_NQR_line_MHz": 1.02}, "O11": {"Vzz_1e21_V_per_m2": 5.71, "asymmetry": 0.08, "isotope": "17O", "quadrupole_coupling_size_MHz": 3.54, "highest_NQR_line_MHz": 1.06}, "O12": {"Vzz_1e21_V_per_m2": 6.01, "asymmetry": 0.02, "isotope": "17O", "quadrupole_coupling_size_MHz": 3.72, "highest_NQR_line_MHz": 1.12}}}, "structure": {"cell": {"a": 7.487, "b": 7.501, "c": 7.552, "alpha": 109.59, "beta": 109.46, "gamma": 108.98}, "sites": [["Rb", "1a", 0, 0, 0], ["Rb", "1a", 0.0027, 0.5506, 0.5007], ["Rb", "1a", 0.4496, 0.9962, 0.5002], ["Rb", "1a", 0.499, 0.499, 0.9996], ["Cu", "1a", 0.8931, 0.1061, 0.4998], ["Pu", "1a", 0.4945, 0.5049, 0.5001], ["Pu", "1a", 0.505, 0.0033, 0.0091], ["Pu", "1a", 0.9961, 0.4952, 0.9923], ["O", "1a", 0.0158, 0.2716, 0.7878], ["O", "1a", 0.2361, 0.5058, 0.2422], ["O", "1a", 0.2368, 0.736, 0.9979], ["O", "1a", 0.2847, 0.2959, 0.4972], ["O", "1a", 0.2942, 0.0143, 0.8095], ["O", "1a", 0.4966, 0.7594, 0.7566], ["O", "1a", 0.5057, 0.2476, 0.2555], ["O", "1a", 0.7005, 0.7177, 0.5028], ["O", "1a", 0.7259, 0.9842, 0.2107], ["O", "1a", 0.7565, 0.4906, 0.7487], ["O", "1a", 0.761, 0.26, 0.9978], ["O", "1a", 0.9864, 0.7084, 0.1959]], "relaxed_in": "r²SCAN+U (U = 1 eV on Pu)", "starting_structure": "a calculated one from the Alexandria database"}, "ground_state": {"method": "r²SCAN+U", "program": "dft", "energy_above_hull_meV_per_atom": 79, "magnetic_order": "ferrimagnetic", "kind_of_order_is_decided_in_this_method": false}, "notes_on_the_results": {"notes": ["In 10²¹ V/m², Vzz comes out as +105 (asymmetry 0.15) at Pu1, +58.2 (asymmetry 0.57) at Pu2 and +61.6 (asymmetry 0.02) at Pu3. That isn't given as a value, since the f shell may be partly filled, and this calculation can't be relied on for which of its orbitals are filled.", "By Löwdin's projections, Cu's d orbitals hold 9.65 electrons, and dxy + dx²−y² − (dxz + dyz)/2 − dz² is +0.27, with z along the axis of Vzz. These counts move charge from anions to cations, so they compare only between sites with like neighbours, and to about 0.03 electron. A positive imbalance makes Vzz more positive, but uneven p orbitals, which aren't counted, often outweigh it.", "The remaining notes are on the crystal's structure and ground state.", "The crystal's relaxation moved far from the starting structure.", "The crystal's structure is within 0.1 Å of space group Cm.", "The crystal's relaxation began in space group Im-3m with 20 atoms in the primitive cell, and didn't keep that symmetry.", "The ground state's moments on plutonium are the spins alone, without the orbital moments that spin–orbit coupling brings. The real moments on plutonium, and their order, may be quite different, or they may vanish.", "The magnetic order is undecided, since the lowest states are too close to rank with confidence.", "The gap depends on the order: in r²SCAN+U and on the same k-points, another state, with opposed spins and no net moment, has a gap that is 0.17 eV wider.", "The electrons with a U may settle in several states, and this is the lowest that a search found in this cell."]}, "run_times": {"this_property": ["r²SCAN+U single point with electric field gradients (20 atoms, 150 k-points, spin-polarised): 2.7 min on 16 vCPUs (Intel Xeon).", "r²SCAN+U single point (20 atoms, 150 k-points, spin-polarised): 4.2 min on 16 vCPUs (Intel Xeon).", "Together these used 1.9 vCPU-hours."]}}